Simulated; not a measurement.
{"formula": "Ca5Ge2Sb", "space_group": "I4/mcm", "property": "electric field gradients and quadrupole couplings", "method": {"name": "r²SCAN", "program": "dft", "known_error": "In our tests on 74 crystals, none a known magnet or with a U, 83 quadrupole couplings lay typically 10% from the measured ones, but small ones can be far off, and in four salts with nearly degenerate d orbitals Fe's Mössbauer splittings were mostly 1.6 to 3 times too large."}, "notes": ["The gradients are for atoms at rest. Vzz is the tensor's principal value of largest size. A coupling is the size of eQVzz/h, for the isotope's tabulated quadrupole moment Q (Stone, IAEA, INDC(NDS)-0833, 2021). A site's number counts its element's sites in the structure's order.", "Spin–orbit coupling is left out, which can move the gradients at and beside Sb. In our tests it moved some heavy elements' by next to nothing, and Bi's in Bi₂Se₃ by over half.", "The gradients are those of the magnetic state, whose order, uneven filling of the orbitals or slight distortion can give a site a gradient or an asymmetry that the structure's symmetry forbids. Where it makes a site's atoms differ, the largest is given. An NQR line leaves out the hyperfine field of that order, which would split it.", "The remaining notes are on the crystal's structure and ground state.", "r²SCAN can choose the wrong magnetic order, or give one to a crystal that really has none."], "structure": {"cell": {"a": 7.821, "c": 14.709}, "sites": [["Ca", "4c", 0, 0, 0], ["Ca", "16l", 0.1686, 0.6686, 0.1399], ["Ge", "8h", 0.3799, 0.8799, 0], ["Sb", "4a", 0, 0, 0.25]], "relaxed_in": "r²SCAN", "starting_structure": "a calculated one from the Alexandria database"}, "values": {"sites": {"Ca1": {"Vzz_1e21_V_per_m2": 4.83, "asymmetry": 0.0, "isotope": "43Ca", "quadrupole_coupling_size_MHz": 4.76, "highest_NQR_line_MHz": 1.02}, "Ca2": {"Vzz_1e21_V_per_m2": 0.79, "asymmetry": 0.58, "isotope": "43Ca", "quadrupole_coupling_size_MHz": 0.783, "highest_NQR_line_MHz": 0.162}, "Ge": {"Vzz_1e21_V_per_m2": 14.1, "asymmetry": 0.15, "isotope": "73Ge", "quadrupole_coupling_size_MHz": 66.7, "highest_NQR_line_MHz": 11.1}, "Sb": {"Vzz_1e21_V_per_m2": 3.19, "asymmetry": 0.43, "Vzz_axis": "along c (towards a neighbouring Ca)", "isotope": "121Sb", "quadrupole_coupling_size_MHz": 41.8, "highest_NQR_line_MHz": 12.1}}}, "ground_state": {"method": "r²SCAN", "program": "dft", "energy_above_hull_meV_per_atom": 0, "magnetic_order": "antiferromagnetic"}, "notes_on_the_results": {"notes": ["By Löwdin's projections, Sb's p orbital along the axis of Vzz holds 1.40 electrons, and the two across it 1.43 each on average. These counts move charge from anions to cations, so they compare only between sites with like neighbours, and to about 0.03 electron. In our tests an imbalance of under 0.2 electron followed the gradient poorly.", "The remaining notes are on the crystal's structure and ground state.", "Each spin is spread over several atoms or lies between them. The spin density's absolute value adds up to 0.87 μB per formula unit, and the moments within atomic spheres, without their signs, to 0.20. The state that counts as parallel spins has a net moment of 0.98 μB per formula unit."]}, "run_times": {"this_property": ["r²SCAN single point with electric field gradients (32 atoms, 128 k-points, spin-polarised): 7.5 min on 16 vCPUs (Intel Xeon).", "r²SCAN single point (32 atoms, 128 k-points, spin-polarised): 16 min on 16 vCPUs (Intel Xeon).", "Together these used 6.4 vCPU-hours."]}}